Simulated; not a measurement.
{"formula": "Th4AmO10", "space_group": "I4/mmm", "property": "orbital make-up of the electronic states", "method": {"name": "r²SCAN, with Löwdin's projections of the states", "program": "our DFT code", "known_error": "In our tests on 61 crystals, our DFT code and VASP agreed within 0.05 eV on a centre and 1 point on a share nine times in ten, but another choice of orbitals often changes a share by 10 to 60% of itself, and typically moves a centre by 0.1 eV, or by 0.3 for an early metal's d and 0.7 for a metal's p."}, "notes": ["Our DFT code projects the states on free atoms' orbitals, made orthogonal by Löwdin's method, and our own script averages over energy, so counts and shares are approximate.", "A shell's centre is the mean energy of the middle 80% of its filled states, over all its element's atoms, and its marks are the means around their 10% and 90% points. Its count includes its share of the bonds, so a formally empty shell has one too.", "What a shell has below the lowest energy that is counted, as in the 2s bands of N, O and F, is left out, so its count can be short.", "Energies are from the Fermi level, and states are counted down to −12 eV. A shell may have gaps between its marks, so its centre is a mean and needn't be a level. Weight in a distant band can pull a mark far out, and the centre too.", "In reality the 5f states of Am are much changed by spin–orbit coupling and by correlation, which are left out, so their figures are only a rough guide.", "Densities of states are of both spins, and are converged to about 5%, except beside narrow peaks and in dips. Those at the Fermi level are averaged over about 0.1 eV, so beside a steep edge they take in its tail.", "The rest of the states lies in shells that aren't named, such as most elements' outer s, or in no orbital, as between the atoms. Most metals' empty p shells aren't projected on, so their neighbours' counts and shares take in part of that weight.", "The d shells of Th and Am are wide enough to take in part of the neighbours' states, so their weight in the filled states and at the Fermi level can be too high.", "The f shell of Th is empty in the free atom, so its count is mixed in from other states, and its weight in the filled states and at the Fermi level depends much on the projection.", "These states are calculated without spin–orbit coupling, which would split Th 5f and Th 6d.", "The remaining notes are on the crystal's structure and ground state.", "Nearly all the compounds of Am from which the hull is built are copies of like elements' compounds, so a missing competing phase is likelier than usual.", "A partly filled 5f shell has several states in r²SCAN, and a calculation can end in one that is up to 0.1 eV per atom above the lowest, with another gap and another ranking of the magnetic orders. In our tests against measurement, r²SCAN bound trivalent americium too weakly, by about 0.8 eV for each Am atom, and tetravalent by 0.4. So it can make americium divalent where it really isn't.", "r²SCAN can give a metal moments that are too large, or that the real one lacks, and can choose the wrong order."], "caution": "The crystal's structure or ground state is in some doubt; see the notes after the results.", "values": {"filled_shells": {"Th 6d": {"electrons_per_atom": 1.3, "centre_eV": -3.49, "lower_mark_eV": -4.4, "upper_mark_eV": -2.1}, "Th 5f": {"electrons_per_atom": 0.6, "centre_eV": -2.18, "lower_mark_eV": -3.6, "upper_mark_eV": -1.3}, "Am 6d": {"electrons_per_atom": 1.2, "centre_eV": -3.5, "lower_mark_eV": -4.4, "upper_mark_eV": -2.0}, "Am 5f": {"electrons_per_atom": 5.9, "centre_eV": -1.31, "lower_mark_eV": -2.8, "upper_mark_eV": -0.2}, "O 2p": {"electrons_per_atom": 4.7, "centre_eV": -2.59, "lower_mark_eV": -4.1, "upper_mark_eV": -1.3}}, "states_at_the_fermi_level_per_eV_per_atom": 0.11, "mean_states_per_eV_per_atom_in_ranges_from_the_fermi_level": {"−1.5 to 0 eV": 0.56, "−0.3 to 0 eV": 0.28, "0 to 0.3 eV": 0.13, "0 to 1.5 eV": 0.084}, "shares_at_the_fermi_level_percent": {"Am 5f": 76, "O 2p": 19, "Am 6d": 1, "Th 5f": 1, "Th 6d": 1, "the rest": 2}, "states_at_the_fermi_level_per_eV_per_atom_of_its_element": {"Th 6d": 0.002, "Th 5f": 0.004, "Am 6d": 0.018, "Am 5f": 1.23, "O 2p": 0.032}}, "structure": {"cell": {"a": 3.929, "c": 27.869}, "sites": [["Th", "4e", 0, 0, 0.1995], ["Th", "4e", 0, 0, 0.4016], ["Am", "2a", 0, 0, 0], ["O", "4d", 0, 0.5, 0.25], ["O", "8g", 0, 0.5, 0.0482], ["O", "8g", 0, 0.5, 0.149]], "relaxed_in": "r²SCAN", "starting_structure": "a guess, made by putting other elements into another crystal's structure, with its cell estimated from like compounds, by learned potentials and a fit to DFT's volumes"}, "ground_state": {"method": "r²SCAN", "program": "our DFT code", "energy_above_hull_meV_per_atom": 21, "magnetic_order": "ferromagnetic", "kind_of_order_is_decided_in_this_method": false}, "notes_on_the_results": {"notes": ["Within 1.5 eV of the Fermi level the density of states, per eV and atom and averaged over about 0.1 eV, is highest (1.36) at −1.25 eV. Unaveraged, it is under 0.002, as in a gap or a very light band, from about +0.57 to +0.92 eV.", "The remaining notes are on the crystal's structure and ground state.", "The ground state's moments on americium are the spins alone, without the orbital moments that spin–orbit coupling brings. The real moments on americium, and their order, may be quite different, or they may vanish.", "The magnetic order is undecided, since the lowest states are too close to rank with confidence.", "The ground state's Fermi level lies about 0.5 eV below a gap of about 0.4 eV, with 1 hole between them for every 15 atoms. r²SCAN puts the filled 5f levels of americium too high and the empty ones too low, which can close a gap, and then makes its magnetic order unreliable. Such salts are usually insulators, so the real crystal may well have a gap.", "Spin–orbit coupling takes the ground state's density of states at the Fermi level from 0.11 to 0.14 per eV per atom."]}, "run_times": {"this_property": ["Our DFT code, r²SCAN single point with density of states (15 atoms, 9×9×9 k-mesh, 17×17×17 k-mesh for the density of states, spin-polarised): 2.9 min on 16 vCPUs (Intel Xeon)."]}}